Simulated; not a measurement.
{"formula": "CsSmSiS4", "space_group": "P2_12_12_1", "property": "point defect", "of": {"defect": "Mg on Sm's site"}, "method": {"name": "r²SCAN+rVV10 supercell at one k-point, searched from several starting structures in PBEsol, corrected for its size, and set against HSE06's band edges", "program": "VASP 6.6.1, with our DFT code for the band edges and the permittivity, and pydefect 0.10.1 for the correction", "known_error": "Twenty-four acceptors' levels were 0.26 eV from measured ones on average, and mostly too deep; formation energies were 0.5 eV off for Schottky and Frenkel pairs, nearly all in halides, and a like calculation of neutral oxygen vacancies was 0.8 eV off."}, "notes": ["Charges from +1 to −1 were calculated, in a supercell of 112 atoms whose images lie 13.4 Å apart. There, at one mean-value k-point, away from Γ, VASP relaxed ten defect structures with PBEsol, and then, with r²SCAN+rVV10, the best at each charge that the defect held. A relaxation stops, often at its first step in the second functional, once it is predicted to gain under 4 meV more in the first or 8 meV in the second, and that gain is counted. One that runs out of steps may have up to 50 meV left. The size correction (after Kumagai and Oba) uses a static permittivity of 6.3 to 11.0 by axis.", "The competing phases have Sm only as trivalent, so a real phase with another valence could raise the defect's least cost.", "This Mg has no valence electron left to give once the defect's charge is −1, so at +1 the further holes are on the host's atoms. Only the nearest neighbours are listed, so longer bonds may be left out. HSE06 often makes so wide a gap too narrow, by a few tenths of an eV or, in the widest, by over 2 eV, so levels may lie further from one edge or both than is given, and one just inside the true gap may be missed. The edges' error also passes into the formation energies of charged states, and of those with a shallow or localised carrier.", "The remaining notes are on the crystal's structure and ground state.", "Sm is calculated as trivalent, with its 4f electrons held in the core, so their moment and levels are left out. Its PAW file is pslibrary's, regenerated with an added f projector that was set by agreement with VASP.", "Sm's empty 4f level may really lie below the conduction band, and narrow the gap.", "The gap in r²SCAN+rVV10 is usually too narrow, unless a real 4f level lies inside it."], "structure": {"cell": {"a": 6.378, "b": 6.708, "c": 17.629}, "sites": [["Cs", "4a", -0.0032, 0.0098, 0.0325], ["Sm", "4a", 0.2069, 0.5164, 0.728], ["Si", "4a", 0.2109, 0.0182, 0.3353], ["S", "4a", 0.0517, 0.5147, 0.0933], ["S", "4a", 0.0698, 0.7489, 0.8564], ["S", "4a", 0.1061, 0.246, 0.8482], ["S", "4a", 0.1181, 0.0651, 0.221]], "relaxed_in": "r²SCAN+rVV10", "starting_structure": "a measured one from the Crystallography Open Database"}, "values": {"host_band_gap_eV": 3.82, "stable_charges": [1, -1], "transition_levels": [{"charges": "+1/-1", "above_valence_band_eV": 1.14, "below_conduction_band_eV": 2.68}], "formation_energy_with_fermi_level_at_valence_band_top_eV": {"+1": -0.01, "0": 1.29, "-1": 2.26}, "formation_energy_with_fermi_level_in_mid_gap_eV": 0.35, "growth_for_these_energies": {"favours_the_defect": "most", "chemical_potentials_from_elements_at_0_K_eV": {"Mg": -3.38, "Sm": -6.44}, "in_equilibrium_with": ["solid Cs₂Si₂S₅ (structure by analogy)", "solid MgS₂ (structure by analogy)", "solid MgS from the Materials Project"]}, "capture_of_a_carrier": {"charge_before": 0, "captures": "electron", "zero_phonon_line_eV": 2.86, "relaxation_energy_eV": 1.16, "mean_phonon_energy_meV": null, "huang_rhys_factor": null, "classical_barrier_to_nonradiative_capture_eV": null, "emission_peak_if_radiative_eV": 1.69, "emission_width_at_300_K_eV": 0.61}}, "ground_state": {"method": "r²SCAN+rVV10", "program": "our DFT code", "energy_above_hull_meV_per_atom": 0, "magnetic_order_without_4f_moments": "none"}, "notes_on_the_results": {"notes": ["Aligned by the mean electrostatic potential, HSE06's valence-band top lies 0.41 eV below r²SCAN+rVV10's, and its conduction-band bottom 0.23 eV above r²SCAN+rVV10's, whose gap is 3.17 eV with the supercell's settings. The 4f electrons of Sm are held in the core, so any band edge, level or trapping that they would bring is left out. Unless it is said below, a deep level stays put while those edges move, so its depth changes by that edge's shift.", "The level (+1/−1) takes more than one electron at once (negative U), and there the charge 0 lies 0.17 eV higher.", "At a charge of −1, it has 6 S at 2.64 to 2.93 Å and 1 Si at 3.22 Å, where Sm had 7 S at 2.83 to 3.02 Å and 2 Si at 3.36 to 3.41 Å (of which 1 Si is now 3.57 Å away and 1 S is now 3.62 Å away), and lies 0.3 Å off the site. At a charge of +1, it has 5 S at 2.52 to 2.58 Å and 1 Si at 3.06 Å, where Sm had 7 S at 2.83 to 3.02 Å and 2 Si at 3.36 to 3.41 Å (of which 1 Si is now 3.64 Å away and 3 S are now 3.48 to 5.13 Å away), and lies 1.4 Å off the site, and 2 S atoms have moved 0.9 to 1.0 Å off their sites, and two S have formed a bond of 2.11 Å.", "At a charge of 0 the defect can capture an electron from the conduction-band bottom, which frees 2.86 eV. The atoms then rearrange, by 12.4 amu^½ Å in mass-weighted distance, and give 1.16 eV to phonons, so the emission peaks at 1.69 eV. Of that relaxation, 0.15 eV is the correction for the cell's size, mostly for the ions' polarisation beyond it. The motion and its forces are only those within the cell. An atom moves by 1.5 Å or more, so that distance is too long if a like site lies nearer. By the forces that set off that motion, the phonons' mean energy is 32 meV, and so the Huang–Rhys factor is 36. That makes the band 0.46 eV wide at half its height in the cold, and 0.61 eV at 300 K. The two states' parabolas cross 0.62 eV up, which is the classical barrier to capture without light. Any error in HSE06's gap passes into these energies. This capture is at the level (0/−1), 0.96 eV above the valence-band top and 2.86 eV below the conduction-band bottom. That isn't among the levels above, since the state at a charge of 0 misses being stable by 0.17 eV where it comes nearest. In that state, with one unpaired electron and 83% of the atoms' spin on two S, it has 5 S at 2.54 to 2.64 Å and 1 Si at 3.09 Å, where Sm had 7 S at 2.83 to 3.02 Å and 2 Si at 3.36 to 3.41 Å (of which 1 Si is now 3.58 Å away and 3 S are now 3.54 to 5.00 Å away), and lies 1.3 Å off the site, and one S atom has moved 0.9 Å away from the defect's site. One pair of parabolas doesn't describe so long a move, so the phonons' energy, the Huang–Rhys factor and the barrier can't be trusted. In our tests in GaN, this method's emission peaks were 0.15 to 0.9 eV too low.", "With the Fermi level less than 0.01 eV above the valence-band top, or less than 1.56 eV below the conduction-band bottom, its energy is below zero, so it would form until it had pushed the Fermi level back."]}, "run_times": {"this_property": ["Our DFT code, r²SCAN single point, 2 runs (28 atoms): 24 s (12 k-points) and 89 s (60 k-points) on 4 vCPUs (Intel Xeon).", "Our DFT code, r²SCAN single point with band energies, 3 runs (28 atoms): from 26 s (12 k-points, bands at 13 k-points) to 70 s (36 k-points, bands at 4 k-points) on 4 vCPUs, summing to 2.3 min.", "Our DFT code, HSE06 single point with band energies (28 atoms, 8 k-points, bands at 2 k-points): 3.4 min on 32 vCPUs (Intel Xeon).", "Our DFT code, r²SCAN DFPT Γ-point phonons, permittivity and Born charges with their ground state (28 atoms, 12 k-points, 72-point k-mesh for the field's response in a reduced basis): 9.1 min on 16 vCPUs (AMD EPYC).", "pydefect, finite-size charge corrections, 11 runs: 2 to 3 s each on 4 vCPUs, summing to 28 s.", "Its runs, timed or not, include those on the perfect crystal, and any on an element, but not those behind its hull of competing phases."]}}